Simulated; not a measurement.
{"formula": "Sc5Tl6", "space_group": "Immm", "property": "orbital make-up of the electronic states", "method": {"name": "r²SCAN, with Löwdin's projections of the states", "program": "our DFT code", "known_error": "In our tests on 61 crystals, our DFT code and VASP agreed within 0.05 eV on a centre and 1 point on a share nine times in ten, but another choice of orbitals often changes a share by 10 to 60% of itself, and typically moves a centre by 0.1 eV, or by 0.3 for an early metal's d and 0.7 for a metal's p."}, "notes": ["Our DFT code projects the states on free atoms' orbitals, made orthogonal by Löwdin's method, and our own script averages over energy, so counts and shares are approximate.", "A shell's centre is the mean energy of the middle 80% of its filled states, over all its element's atoms, and its marks are the means around their 10% and 90% points. Its count includes its share of the bonds, so a formally empty shell has one too.", "Energies are from the Fermi level, and states are counted down to −17 eV. A shell may have gaps between its marks, so its centre is a mean and needn't be a level. Weight in a distant band can pull a mark far out, and the centre too.", "Densities of states are of both spins, and are converged to about 5%, except beside narrow peaks and in dips. Those at the Fermi level are averaged over about 0.1 eV, so beside a steep edge they take in its tail.", "The rest of the states lies in shells that aren't named, such as most elements' outer s, or in no orbital, as between the atoms. Most metals' empty p shells aren't projected on, so their neighbours' counts and shares take in part of that weight.", "The d shell of Sc is wide enough to take in part of the neighbours' states, so its weight in the filled states and at the Fermi level can be too high.", "These states are calculated without spin–orbit coupling, which would split Tl 6p."], "caution": "The crystal's structure or ground state is in some doubt; see the notes after the results.", "values": {"filled_shells": {"Sc 3d": {"electrons_per_atom": 1.8, "centre_eV": -1.57, "lower_mark_eV": -6.2, "upper_mark_eV": -0.2}, "Tl 6s": {"electrons_per_atom": 1.4, "centre_eV": -6.96, "lower_mark_eV": -8.8, "upper_mark_eV": -3.7}, "Tl 6p": {"electrons_per_atom": 2.2, "centre_eV": -2.41, "lower_mark_eV": -7.0, "upper_mark_eV": -0.6}}, "states_at_the_fermi_level_per_eV_per_atom": 0.51, "mean_states_per_eV_per_atom_in_ranges_from_the_fermi_level": {"−1.5 to 0 eV": 0.6, "−0.3 to 0 eV": 0.7, "0 to 0.3 eV": 0.51, "0 to 1.5 eV": 1.07}, "shares_at_the_fermi_level_percent": {"Sc 3d": 70, "Tl 6p": 23, "Tl 6s": 3, "the rest": 4}, "states_at_the_fermi_level_per_eV_per_atom_of_its_element": {"Sc 3d": 0.78, "Tl 6s": 0.03, "Tl 6p": 0.22}}, "structure": {"cell": {"a": 5.035, "b": 7.004, "c": 15.194}, "sites": [["Sc", "2a", 0, 0, 0], ["Sc", "4i", 0, 0, 0.3304], ["Sc", "4j", 0.5, 0, 0.1599], ["Tl", "4h", 0, 0.2255, 0.5], ["Tl", "8l", 0, 0.2597, 0.1618]], "relaxed_in": "r²SCAN", "starting_structure": "a calculated one from the Alexandria database"}, "ground_state": {"method": "r²SCAN", "program": "our DFT code", "energy_above_hull_meV_per_atom": 41, "magnetic_order": "antiferromagnetic", "kind_of_order_is_decided_in_this_method": false}, "notes_on_the_results": {"notes": ["Within 1.5 eV of the Fermi level the density of states, per eV and atom and averaged over about 0.1 eV, is highest (1.57) at the upper end of that range. Within 1.5 eV of the Fermi level it is lowest (0.46) at +0.10 eV.", "The remaining notes are on the crystal's structure and ground state.", "The magnetic order is undecided, since the lowest states are too close to rank with confidence. DFT often gives a metal weak moments that the real one lacks, so this one's may not be real."]}, "run_times": {"this_property": ["Our DFT code, r²SCAN single point with density of states (22 atoms, 105 k-points, 650-point k-mesh for the density of states, spin-polarised): 7.8 min on 16 vCPUs (Intel Xeon)."]}}